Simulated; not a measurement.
{"material": "amorphous Al₀.₉Si₀.₁O₀.₃₄N₀.₈ on GaN", "family": "amorphous insulators on GaN and silicon carbide", "design": {"channel": "GaN", "host": "Al", "guest": "Si", "share": 0.1, "nitrogen": 0.7}, "what": "one periodic stack of amorphous Al₀.₉Si₀.₁O₀.₃₄N₀.₈ and GaN(0001), with two interfaces", "formula": "Al63Ga120H18N181O26Si7", "method": "Quenched from the melt with the learned potential PET-MAD, and partly relaxed in r²SCAN with the channel's inner planes held. The barriers use this stack's line-up, HSE06 edges for the channel, and dielectric-dependent PBE0 edges for the vibrating glass. The channel is two mirrored halves, whose backs are capped with hydrogen and face each other across a gap.", "check_against_measurements": {"summary": "Barriers for holes were compared with 18 photoemission values from three groups, mostly of simple oxides on GaN. A change of insulator within one group's values was 0.63 eV off, against 1.03 eV for predicting no change, but among the metal oxides alone it was hardly better than predicting no change. Barriers for electrons failed the same check (1.6 eV off, no better than no change), and oxynitrides, the interface's own dipole and the other properties are unchecked.", "properties": {"barrier for holes": {"bar": "missed, with an error in a change of 0.63 eV, where 0.5 was allowed and predicting no change gives 1.03", "least_change_taken_as_resolved": "0.65 eV"}}, "failed": {"barrier for electrons": "an error in a change of 1.63 eV, against a bar of 0.50 and 1.60 for predicting no change"}}, "known_limit": "Against 12 measured cases on GaN and SiC, ten of this method's conduction edges were within about 0.8 eV, as often high as low. MgO's was about 3 eV too low, and that of an oxide of Al and Ti 1.5 eV too high. So a change in the barrier for electrons between insulators was no better than predicting none.", "caveats": ["By our own rule, a cell is partly crystallised if its cations' strongest Bragg peak is over half a perfect crystal's. Glassy ones have 0.15 to 0.4 of it, and some lie between.", "The hybrid's gaps of these glasses can miss those of real films by about 2 eV either way. Silica's is 9.9 eV against a measured 8.9 (Afanas'ev and Stesmans, 2000), and MgO's barriers on GaN are 2.3 eV for holes and 0.1 for electrons, against a measured 1.2 and 2.8 (Supardan and colleagues, 2019)."], "quench_ps": 13.8, "partly_crystallised": false, "strongest_bragg_peak_of_the_cations": 0.338, "barriers_ev": {"electrons": 1.552, "holes": -0.183}, "r2scan_gap_at_one_k_point_ev": 0.93, "largest_force_left_ev_angstrom": 0.037, "structure_from_learned_potential": {"lattice_angstrom": [[9.567, 5.524, 0.0], [-9.567, 5.524, 0.0], [0.0, 0.0, 47.853]], "sites_fractional": [["Ga", 0.0089, 0.5008, 0.585], ["Ga", 0.1804, 0.8373, 0.5848], ["Ga", 0.0108, 0.0076, 0.5859], ["Ga", 0.176, 0.3351, 0.5878], ["Ga", 0.3432, 0.6664, 0.5852], ["Ga", 0.3464, 0.1734, 0.589], ["Ga", 0.5083, 0.4991, 0.5894], ["Ga", 0.6772, 0.8369, 0.586], ["Ga", 0.5094, 0.0031, 0.5866], ["Ga", 0.6777, 0.3409, 0.5863], ["Ga", 0.84, 0.6654, 0.5848], ["Ga", 0.8404, 0.1688, 0.5878], ["N", 0.1757, 0.6677, 0.572], ["N", 0.3444, 0.0072, 0.5729], ["N", 0.1791, 0.1715, 0.5733], ["N", 0.3425, 0.4988, 0.5733], ["N", 0.5087, 0.8362, 0.5726], ["N", 0.5091, 0.337, 0.5736], ["N", 0.6719, 0.6662, 0.5733], ["N", 0.842, 0.0047, 0.5727], ["N", 0.6754, 0.1713, 0.5735], ["N", 0.8432, 0.5023, 0.5715], ["N", 0.0081, 0.8364, 0.5732], ["N", 0.008, 0.3327, 0.5733], ["Ga", 0.1678, 0.6667, 0.5315], ["Ga", 0.3352, 0.0021, 0.5322], ["Ga", 0.1689, 0.1677, 0.5325], ["Ga", 0.3346, 0.4992, 0.5324], ["Ga", 0.501, 0.8339, 0.5319], ["Ga", 0.5006, 0.3338, 0.5327], ["Ga", 0.6661, 0.6658, 0.5323], ["Ga", 0.8343, 0.0009, 0.5321], ["Ga", 0.6678, 0.1672, 0.5324], ["Ga", 0.8341, 0.4999, 0.5313], ["Ga", 0.0009, 0.8338, 0.5321], ["Ga", 0.001, 0.3326, 0.5323], ["N", 0.0, 0.5, 0.5187], ["N", 0.1667, 0.8333, 0.5187], ["N", 0.0, 0.0, 0.5187], ["N", 0.1667, 0.3333, 0.5187], ["N", 0.3333, 0.6667, 0.5187], ["N", 0.3333, 0.1667, 0.5187], ["N", 0.5, 0.5, 0.5187], ["N", 0.6667, 0.8333, 0.5187], ["N", 0.5, 0.0, 0.5187], ["N", 0.6667, 0.3333, 0.5187], ["N", 0.8333, 0.6667, 0.5187], ["N", 0.8333, 0.1667, 0.5187], ["Ga", 0.0, 0.5, 0.4778], ["Ga", 0.1667, 0.8333, 0.4778], ["Ga", 0.0, 0.0, 0.4778], ["Ga", 0.1667, 0.3333, 0.4778], ["Ga", 0.3333, 0.6667, 0.4778], ["Ga", 0.3333, 0.1667, 0.4778], ["Ga", 0.5, 0.5, 0.4778], ["Ga", 0.6667, 0.8333, 0.4778], ["Ga", 0.5, 0.0, 0.4778], ["Ga", 0.6667, 0.3333, 0.4778], ["Ga", 0.8333, 0.6667, 0.4778], ["Ga", 0.8333, 0.1667, 0.4778], ["N", 0.1667, 0.6667, 0.4644], ["N", 0.3333, 1.0, 0.4644], ["N", 0.1667, 0.1667, 0.4644], ["N", 0.3333, 0.5, 0.4644], ["N", 0.5, 0.8333, 0.4644], ["N", 0.5, 0.3333, 0.4644], ["N", 0.6667, 0.6667, 0.4644], ["N", 0.8333, 1.0, 0.4644], ["N", 0.6667, 0.1667, 0.4644], ["N", 0.8333, 0.5, 0.4644], ["N", 0.0, 0.8333, 0.4644], ["N", 1.0, 0.3333, 0.4644], ["Ga", 0.1667, 0.6667, 0.4235], ["Ga", 0.3333, 1.0, 0.4235], ["Ga", 0.1667, 0.1667, 0.4235], ["Ga", 0.3333, 0.5, 0.4235], ["Ga", 0.5, 0.8333, 0.4235], ["Ga", 0.5, 0.3333, 0.4235], ["Ga", 0.6667, 0.6667, 0.4235], ["Ga", 0.8333, 1.0, 0.4235], ["Ga", 0.6667, 0.1667, 0.4235], ["Ga", 0.8333, 0.5, 0.4235], ["Ga", 0.0, 0.8333, 0.4235], ["Ga", 1.0, 0.3333, 0.4235], ["N", 0.0, 0.5, 0.4101], ["N", 0.1667, 0.8333, 0.4101], ["N", 0.0, 0.0, 0.4101], ["N", 0.1667, 0.3333, 0.4101], ["N", 0.3333, 0.6667, 0.4101], ["N", 0.3333, 0.1667, 0.4101], ["N", 0.5, 0.5, 0.4101], ["N", 0.6667, 0.8333, 0.4101], ["N", 0.5, 0.0, 0.4101], ["N", 0.6667, 0.3333, 0.4101], ["N", 0.8333, 0.6667, 0.4101], ["N", 0.8333, 0.1667, 0.4101], ["Ga", 0.0, 0.5, 0.3692], ["Ga", 0.1667, 0.8333, 0.3692], ["Ga", 0.0, 0.0, 0.3692], ["Ga", 0.1667, 0.3333, 0.3692], ["Ga", 0.3333, 0.6667, 0.3692], ["Ga", 0.3333, 0.1667, 0.3692], ["Ga", 0.5, 0.5, 0.3692], ["Ga", 0.6667, 0.8333, 0.3692], ["Ga", 0.5, 0.0, 0.3692], ["Ga", 0.6667, 0.3333, 0.3692], ["Ga", 0.8333, 0.6667, 0.3692], ["Ga", 0.8333, 0.1667, 0.3692], ["N", 0.1667, 0.6667, 0.3559], ["N", 0.3333, 1.0, 0.3559], ["N", 0.1667, 0.1667, 0.3559], ["N", 0.3333, 0.5, 0.3559], ["N", 0.5, 0.8333, 0.3559], ["N", 0.5, 0.3333, 0.3559], ["N", 0.6667, 0.6667, 0.3559], ["N", 0.8333, 1.0, 0.3559], ["N", 0.6667, 0.1667, 0.3559], ["N", 0.8333, 0.5, 0.3559], ["N", 0.0, 0.8333, 0.3559], ["N", 1.0, 0.3333, 0.3559], ["H", 0.3333, 1.0, 0.3345], ["H", 0.1667, 0.1667, 0.3345], ["H", 0.3333, 0.5, 0.3345], ["H", 0.5, 0.8333, 0.3345], ["H", 0.6667, 0.6667, 0.3345], ["H", 0.6667, 0.1667, 0.3345], ["H", 0.8333, 0.5, 0.3345], ["H", 0.0, 0.8333, 0.3345], ["H", 1.0, 0.3333, 0.3345], ["Ga", 0.9923, 0.5014, 0.9982], ["Ga", 0.1554, 0.8295, 0.0005], ["Ga", 0.9957, 0.0032, 0.9982], ["Ga", 0.1615, 0.3362, 0.0006], ["Ga", 0.3341, 0.6701, 0.0033], ["Ga", 0.3272, 0.1619, 0.0002], ["Ga", 0.4945, 0.498, 0.997], ["Ga", 0.6683, 0.8362, 0.0012], ["Ga", 0.4964, 0.0019, 0.0011], ["Ga", 0.6603, 0.3348, 0.0012], ["Ga", 0.8297, 0.6662, 0.0008], ["Ga", 0.8258, 0.1686, 0.9982], ["N", 0.1614, 0.664, 0.0127], ["N", 0.3254, 0.9942, 0.0138], ["N", 0.1619, 0.169, 0.0127], ["N", 0.3309, 0.4994, 0.0131], ["N", 0.5006, 0.8371, 0.0146], ["N", 0.4923, 0.3334, 0.0133], ["N", 0.6595, 0.6635, 0.0131], ["N", 0.8323, 0.0064, 0.0132], ["N", 0.6631, 0.1686, 0.0138], ["N", 0.8302, 0.4999, 0.0143], ["N", 0.9936, 0.8368, 0.0138], ["N", 0.9934, 0.3347, 0.0122], ["Ga", 0.1651, 0.666, 0.0542], ["Ga", 0.3323, 0.9991, 0.0544], ["Ga", 0.1658, 0.1664, 0.0539], ["Ga", 0.3339, 0.4991, 0.0543], ["Ga", 0.501, 0.8345, 0.055], ["Ga", 0.499, 0.3339, 0.0541], ["Ga", 0.6653, 0.6655, 0.054], ["Ga", 0.8341, 0.0014, 0.054], ["Ga", 0.6671, 0.1671, 0.0544], ["Ga", 0.8334, 0.5001, 0.0546], ["Ga", 0.9991, 0.8342, 0.0543], ["Ga", 0.9986, 0.3334, 0.0537], ["N", 0.0, 0.5, 0.0676], ["N", 0.1667, 0.8333, 0.0676], ["N", 0.0, 0.0, 0.0676], ["N", 0.1667, 0.3333, 0.0676], ["N", 0.3333, 0.6667, 0.0676], ["N", 0.3333, 0.1667, 0.0676], ["N", 0.5, 0.5, 0.0676], ["N", 0.6667, 0.8333, 0.0676], ["N", 0.5, 0.0, 0.0676], ["N", 0.6667, 0.3333, 0.0676], ["N", 0.8333, 0.6667, 0.0676], ["N", 0.8333, 0.1667, 0.0676], ["Ga", 0.0, 0.5, 0.1085], ["Ga", 0.1667, 0.8333, 0.1085], ["Ga", 0.0, 0.0, 0.1085], ["Ga", 0.1667, 0.3333, 0.1085], ["Ga", 0.3333, 0.6667, 0.1085], ["Ga", 0.3333, 0.1667, 0.1085], ["Ga", 0.5, 0.5, 0.1085], ["Ga", 0.6667, 0.8333, 0.1085], ["Ga", 0.5, 0.0, 0.1085], ["Ga", 0.6667, 0.3333, 0.1085], ["Ga", 0.8333, 0.6667, 0.1085], ["Ga", 0.8333, 0.1667, 0.1085], ["N", 0.1667, 0.6667, 0.1219], ["N", 0.3333, 1.0, 0.1219], ["N", 0.1667, 0.1667, 0.1219], ["N", 0.3333, 0.5, 0.1219], ["N", 0.5, 0.8333, 0.1219], ["N", 0.5, 0.3333, 0.1219], ["N", 0.6667, 0.6667, 0.1219], ["N", 0.8333, 1.0, 0.1219], ["N", 0.6667, 0.1667, 0.1219], ["N", 0.8333, 0.5, 0.1219], ["N", 0.0, 0.8333, 0.1219], ["N", 1.0, 0.3333, 0.1219], ["Ga", 0.1667, 0.6667, 0.1628], ["Ga", 0.3333, 1.0, 0.1628], ["Ga", 0.1667, 0.1667, 0.1628], ["Ga", 0.3333, 0.5, 0.1628], ["Ga", 0.5, 0.8333, 0.1628], ["Ga", 0.5, 0.3333, 0.1628], ["Ga", 0.6667, 0.6667, 0.1628], ["Ga", 0.8333, 1.0, 0.1628], ["Ga", 0.6667, 0.1667, 0.1628], ["Ga", 0.8333, 0.5, 0.1628], ["Ga", 0.0, 0.8333, 0.1628], ["Ga", 1.0, 0.3333, 0.1628], ["N", 0.0, 0.5, 0.1762], ["N", 0.1667, 0.8333, 0.1762], ["N", 0.0, 0.0, 0.1762], ["N", 0.1667, 0.3333, 0.1762], ["N", 0.3333, 0.6667, 0.1762], ["N", 0.3333, 0.1667, 0.1762], ["N", 0.5, 0.5, 0.1762], ["N", 0.6667, 0.8333, 0.1762], ["N", 0.5, 0.0, 0.1762], ["N", 0.6667, 0.3333, 0.1762], ["N", 0.8333, 0.6667, 0.1762], ["N", 0.8333, 0.1667, 0.1762], ["Ga", 0.0, 0.5, 0.2171], ["Ga", 0.1667, 0.8333, 0.2171], ["Ga", 0.0, 0.0, 0.2171], ["Ga", 0.1667, 0.3333, 0.2171], ["Ga", 0.3333, 0.6667, 0.2171], ["Ga", 0.3333, 0.1667, 0.2171], ["Ga", 0.5, 0.5, 0.2171], ["Ga", 0.6667, 0.8333, 0.2171], ["Ga", 0.5, 0.0, 0.2171], ["Ga", 0.6667, 0.3333, 0.2171], ["Ga", 0.8333, 0.6667, 0.2171], ["Ga", 0.8333, 0.1667, 0.2171], ["N", 0.1667, 0.6667, 0.2305], ["N", 0.3333, 1.0, 0.2305], ["N", 0.1667, 0.1667, 0.2305], ["N", 0.3333, 0.5, 0.2305], ["N", 0.5, 0.8333, 0.2305], ["N", 0.5, 0.3333, 0.2305], ["N", 0.6667, 0.6667, 0.2305], ["N", 0.8333, 1.0, 0.2305], ["N", 0.6667, 0.1667, 0.2305], ["N", 0.8333, 0.5, 0.2305], ["N", 0.0, 0.8333, 0.2305], ["N", 1.0, 0.3333, 0.2305], ["H", 0.3333, 1.0, 0.2518], ["H", 0.1667, 0.1667, 0.2518], ["H", 0.3333, 0.5, 0.2518], ["H", 0.5, 0.8333, 0.2518], ["H", 0.6667, 0.6667, 0.2518], ["H", 0.6667, 0.1667, 0.2518], ["H", 0.8333, 0.5, 0.2518], ["H", 0.0, 0.8333, 0.2518], ["H", 1.0, 0.3333, 0.2518], ["Al", 0.0251, 0.6105, 0.7881], ["O", 0.0259, 0.3169, 0.9077], ["Al", 0.9778, 0.8293, 0.9407], ["Al", 0.6447, 0.1769, 0.9456], ["N", 0.5971, 0.7644, 0.8643], ["N", 0.2724, 0.7946, 0.8714], ["N", 0.5374, 0.5554, 0.8322], ["O", 0.0268, 0.8376, 0.6684], ["Al", 0.1862, 0.1724, 0.6419], ["O", 0.6535, 0.5755, 0.7764], ["N", 0.4258, 0.2191, 0.7208], ["N", 0.7108, 0.2768, 0.7372], ["N", 0.5937, 0.1976, 0.6719], ["Al", 0.1861, 0.5467, 0.7429], ["Al", 0.3456, 0.7628, 0.9026], ["N", 0.8484, 0.6596, 0.626], ["Al", 0.934, 0.1639, 0.8848], ["Al", 0.2873, 0.2973, 0.8821], ["N", 0.1353, 0.005, 0.8144], ["Al", 0.6784, 0.8374, 0.8974], ["N", 0.0624, 0.6961, 0.8237], ["O", 0.284, 0.8554, 0.9236], ["Al", 0.5121, 0.8298, 0.6371], ["Al", 0.3718, 0.2156, 0.7552], ["Al", 0.0782, 0.9421, 0.7532], ["Si", 0.4637, 0.1638, 0.8822], ["Al", 0.0175, 0.5017, 0.6893], ["N", 0.1851, 0.6664, 0.6759], ["Al", 0.1794, 0.3406, 0.6972], ["O", 0.9006, 0.885, 0.7659], ["N", 0.1795, 0.3355, 0.6291], ["Al", 0.4239, 0.6026, 0.8536], ["N", 0.1862, 0.8368, 0.6251], ["N", 0.4843, 0.4987, 0.9537], ["Al", 0.9397, 0.9544, 0.8006], ["Al", 0.9304, 0.7331, 0.8402], ["Si", 0.8027, 0.4917, 0.9484], ["Al", 0.8496, 0.0012, 0.6402], ["N", 0.0082, 0.3265, 0.6811], ["N", 0.4924, 0.813, 0.6756], ["Al", 0.9903, 0.3422, 0.9451], ["N", 0.8664, 0.9917, 0.6795], ["Al", 0.3512, 0.0076, 0.6399], ["O", 0.1111, 0.7975, 0.9625], ["O", 0.5177, 0.819, 0.9148], ["O", 0.1772, 0.5966, 0.7795], ["O", 0.0699, 0.4973, 0.8683], ["N", 0.0103, 0.5024, 0.6259], ["N", 0.3825, 0.3306, 0.794], ["Al", 0.3474, 0.5025, 0.6406], ["O", 0.8829, 0.5125, 0.6712], ["Al", 0.368, 0.0208, 0.9415], ["O", 0.698, 0.7111, 0.6746], ["N", 0.8337, 0.8214, 0.8256], ["N", 0.7029, 0.36, 0.6267], ["Al", 0.753, 0.7106, 0.7536], ["O", 0.0319, 0.8547, 0.8671], ["N", 0.1679, 0.3738, 0.7349], ["N", 0.7668, 0.6104, 0.8607], ["N", 0.5154, 0.501, 0.6311], ["Al", 0.3191, 0.5217, 0.9459], ["Al", 0.056, 0.2155, 0.7546], ["Si", 0.8592, 0.5095, 0.6378], ["N", 0.869, 0.4584, 0.7795], ["Al", 0.5162, 0.8446, 0.9517], ["Al", 0.5061, 0.7581, 0.7465], ["Al", 0.1815, 0.8673, 0.8026], ["N", 0.1047, 0.9081, 0.7161], ["N", 0.2193, 0.5864, 0.9196], ["Al", 0.9902, 0.2018, 0.8322], ["Al", 0.6776, 0.182, 0.64], ["N", 0.0301, 0.5549, 0.7262], ["O", 0.1256, 0.9664, 0.9189], ["N", 0.0866, 0.1704, 0.8629], ["Al", 0.8462, 0.4645, 0.7417], ["O", 0.3701, 0.6842, 0.9645], ["Al", 0.1122, 0.6704, 0.9375], ["Al", 0.2873, 0.0972, 0.6998], ["N", 0.6251, 0.3283, 0.8262], ["N", 0.6948, 0.1367, 0.8011], ["N", 0.3434, 0.6875, 0.7251], ["Al", 0.1709, 0.1133, 0.9398], ["Al", 0.689, 0.1881, 0.8368], ["Al", 0.3849, 0.95, 0.8491], ["N", 0.8233, 0.622, 0.7293], ["Al", 0.0166, 0.8357, 0.6324], ["Si", 0.4944, 0.2739, 0.8037], ["N", 0.3256, 0.1457, 0.9611], ["O", 0.2786, 0.2624, 0.9184], ["N", 0.1755, 0.1294, 0.7582], ["Al", 0.8274, 0.6415, 0.8974], ["Al", 0.7203, 0.2879, 0.78], ["Al", 0.0103, 0.3303, 0.6413], ["O", 0.5626, 0.9518, 0.7563], ["Al", 0.5173, 0.0057, 0.684], ["N", 0.3017, 0.4685, 0.8793], ["N", 0.8182, 0.6488, 0.9612], ["Al", 0.6056, 0.4484, 0.8494], ["Al", 0.131, 0.0279, 0.8534], ["Al", 0.0197, 0.7161, 0.7328], ["Al", 0.6873, 0.606, 0.7029], ["Al", 0.5035, 0.5447, 0.7932], ["Al", 0.1843, 0.6694, 0.6364], ["Al", 0.336, 0.7006, 0.7989], ["N", 0.0213, 0.1672, 0.7972], ["Si", 0.3415, 0.6763, 0.6903], ["O", 0.8912, 0.1411, 0.7363], ["N", 0.5074, 0.0034, 0.9609], ["N", 0.6836, 0.8378, 0.6264], ["Al", 0.6768, 0.8562, 0.6937], ["Al", 0.1654, 0.8237, 0.6847], ["Al", 0.5186, 0.016, 0.7872], ["N", 0.017, 0.0068, 0.6264], ["Al", 0.1633, 0.6484, 0.848], ["O", 0.6071, 0.4355, 0.6859], ["Al", 0.1975, 0.1762, 0.7958], ["O", 0.4695, 0.3222, 0.8739], ["Al", 0.8714, 0.1463, 0.6971], ["N", 0.516, 0.003, 0.6275], ["N", 0.4639, 0.6774, 0.7813], ["N", 0.9921, 0.0069, 0.9576], ["Al", 0.5446, 0.3404, 0.6499], ["N", 0.346, 0.6637, 0.6254], ["N", 0.3623, 0.8895, 0.8098], ["N", 0.1755, 0.1632, 0.6822], ["N", 0.5494, 0.0997, 0.8626], ["N", 0.4994, 0.1734, 0.918], ["N", 0.6763, 0.8424, 0.9609], ["O", 0.1575, 0.3771, 0.9609], ["N", 0.7722, 0.7559, 0.9148], ["N", 0.4745, 0.1596, 0.7789], ["O", 0.2989, 0.6223, 0.8326], ["Al", 0.0182, 0.9734, 0.6874], ["N", 0.2928, 0.0518, 0.8711], ["Al", 0.8314, 0.0086, 0.9453], ["N", 0.0905, 0.7917, 0.7687], ["N", 0.842, 0.1683, 0.6294], ["O", 0.8148, 0.0225, 0.9063], ["Al", 0.5978, 0.284, 0.7058], ["Si", 0.1575, 0.4696, 0.8919], ["N", 0.3324, 0.9793, 0.6789], ["Al", 0.7041, 0.0995, 0.7381], ["N", 0.6572, 0.3402, 0.9612], ["O", 0.8568, 0.1978, 0.8535], ["Al", 0.6714, 0.6735, 0.9471], ["Si", 0.688, 0.7101, 0.8439], ["N", 0.3554, 0.1769, 0.6304], ["O", 0.0109, 0.7104, 0.9122], ["Al", 0.4659, 0.3084, 0.9417], ["Al", 0.6829, 0.6718, 0.6391], ["O", 0.7655, 0.4811, 0.9153], ["N", 0.9663, 0.4958, 0.9557], ["O", 0.3158, 0.5116, 0.6785], ["N", 0.677, 0.0357, 0.7025], ["N", 0.8243, 0.1759, 0.9555], ["Al", 0.1678, 0.8751, 0.892], ["N", 0.6487, 0.745, 0.7266]]}, "structure_after_r2scan": {"lattice_angstrom": [[9.567, 5.524, 0.0], [-9.567, 5.524, 0.0], [0.0, 0.0, 47.853]], "sites_fractional": [["Ga", 0.0044, 0.4967, 0.5851], ["Ga", 0.1757, 0.8329, 0.5849], ["Ga", 0.0063, 0.003, 0.586], ["Ga", 0.1713, 0.3307, 0.5878], ["Ga", 0.3383, 0.662, 0.5853], ["Ga", 0.3417, 0.1692, 0.5891], ["Ga", 0.5034, 0.4948, 0.5894], ["Ga", 0.6724, 0.8324, 0.5861], ["Ga", 0.5048, 0.9985, 0.5867], ["Ga", 0.6732, 0.3366, 0.5864], ["Ga", 0.8355, 0.661, 0.585], ["Ga", 0.8356, 0.1644, 0.5879], ["N", 0.1715, 0.6638, 0.572], ["N", 0.3402, 0.0031, 0.573], ["N", 0.1747, 0.1674, 0.5734], ["N", 0.3382, 0.4948, 0.5733], ["N", 0.5045, 0.8321, 0.5726], ["N", 0.5049, 0.3329, 0.5736], ["N", 0.6681, 0.6623, 0.5733], ["N", 0.8378, 0.0006, 0.5728], ["N", 0.6711, 0.1672, 0.5735], ["N", 0.8392, 0.4984, 0.5716], ["N", 0.0039, 0.8322, 0.5731], ["N", 0.0037, 0.3288, 0.5733], ["Ga", 0.1673, 0.6663, 0.5316], ["Ga", 0.3349, 0.0017, 0.5324], ["Ga", 0.1685, 0.1674, 0.5326], ["Ga", 0.3342, 0.4987, 0.5325], ["Ga", 0.5006, 0.8336, 0.5321], ["Ga", 0.5001, 0.3334, 0.5328], ["Ga", 0.6658, 0.6655, 0.5324], ["Ga", 0.8339, 0.0005, 0.5322], ["Ga", 0.6675, 0.1669, 0.5325], ["Ga", 0.8338, 0.4996, 0.5314], ["Ga", 0.0004, 0.8334, 0.5321], ["Ga", 0.0006, 0.3321, 0.5324], ["N", 0.0, 0.5, 0.5187], ["N", 0.1667, 0.8333, 0.5187], ["N", 0.0, 0.0, 0.5187], ["N", 0.1667, 0.3333, 0.5187], ["N", 0.3333, 0.6667, 0.5187], ["N", 0.3333, 0.1667, 0.5187], ["N", 0.5, 0.5, 0.5187], ["N", 0.6667, 0.8333, 0.5187], ["N", 0.5, 0.0, 0.5187], ["N", 0.6667, 0.3333, 0.5187], ["N", 0.8333, 0.6667, 0.5187], ["N", 0.8333, 0.1667, 0.5187], ["Ga", 0.0, 0.5, 0.4778], ["Ga", 0.1667, 0.8333, 0.4778], ["Ga", 0.0, 0.0, 0.4778], ["Ga", 0.1667, 0.3333, 0.4778], ["Ga", 0.3333, 0.6667, 0.4778], ["Ga", 0.3333, 0.1667, 0.4778], ["Ga", 0.5, 0.5, 0.4778], ["Ga", 0.6667, 0.8333, 0.4778], ["Ga", 0.5, 0.0, 0.4778], ["Ga", 0.6667, 0.3333, 0.4778], ["Ga", 0.8333, 0.6667, 0.4778], ["Ga", 0.8333, 0.1667, 0.4778], ["N", 0.1667, 0.6667, 0.4644], ["N", 0.3333, 1.0, 0.4644], ["N", 0.1667, 0.1667, 0.4644], ["N", 0.3333, 0.5, 0.4644], ["N", 0.5, 0.8333, 0.4644], ["N", 0.5, 0.3333, 0.4644], ["N", 0.6667, 0.6667, 0.4644], ["N", 0.8333, 1.0, 0.4644], ["N", 0.6667, 0.1667, 0.4644], ["N", 0.8333, 0.5, 0.4644], ["N", 0.0, 0.8333, 0.4644], ["N", 1.0, 0.3333, 0.4644], ["Ga", 0.1667, 0.6667, 0.4235], ["Ga", 0.3333, 1.0, 0.4235], ["Ga", 0.1667, 0.1667, 0.4235], ["Ga", 0.3333, 0.5, 0.4235], ["Ga", 0.5, 0.8333, 0.4235], ["Ga", 0.5, 0.3333, 0.4235], ["Ga", 0.6667, 0.6667, 0.4235], ["Ga", 0.8333, 1.0, 0.4235], ["Ga", 0.6667, 0.1667, 0.4235], ["Ga", 0.8333, 0.5, 0.4235], ["Ga", 0.0, 0.8333, 0.4235], ["Ga", 1.0, 0.3333, 0.4235], ["N", 0.0, 0.5, 0.4101], ["N", 0.1667, 0.8333, 0.4101], ["N", 0.0, 0.0, 0.4101], ["N", 0.1667, 0.3333, 0.4101], ["N", 0.3333, 0.6667, 0.4101], ["N", 0.3333, 0.1667, 0.4101], ["N", 0.5, 0.5, 0.4101], ["N", 0.6667, 0.8333, 0.4101], ["N", 0.5, 0.0, 0.4101], ["N", 0.6667, 0.3333, 0.4101], ["N", 0.8333, 0.6667, 0.4101], ["N", 0.8333, 0.1667, 0.4101], ["Ga", 0.0, 0.5, 0.3692], ["Ga", 0.1667, 0.8333, 0.3692], ["Ga", 0.0, 0.0, 0.3692], ["Ga", 0.1667, 0.3333, 0.3692], ["Ga", 0.3333, 0.6667, 0.3692], ["Ga", 0.3333, 0.1667, 0.3692], ["Ga", 0.5, 0.5, 0.3692], ["Ga", 0.6667, 0.8333, 0.3692], ["Ga", 0.5, 0.0, 0.3692], ["Ga", 0.6667, 0.3333, 0.3692], ["Ga", 0.8333, 0.6667, 0.3692], ["Ga", 0.8333, 0.1667, 0.3692], ["N", 0.1667, 0.6667, 0.3559], ["N", 0.3333, 1.0, 0.3559], ["N", 0.1667, 0.1667, 0.3559], ["N", 0.3333, 0.5, 0.3559], ["N", 0.5, 0.8333, 0.3559], ["N", 0.5, 0.3333, 0.3559], ["N", 0.6667, 0.6667, 0.3559], ["N", 0.8333, 1.0, 0.3559], ["N", 0.6667, 0.1667, 0.3559], ["N", 0.8333, 0.5, 0.3559], ["N", 0.0, 0.8333, 0.3559], ["N", 1.0, 0.3333, 0.3559], ["H", 0.3333, 1.0, 0.3345], ["H", 0.1667, 0.1667, 0.3345], ["H", 0.3333, 0.5, 0.3345], ["H", 0.5, 0.8333, 0.3345], ["H", 0.6667, 0.6667, 0.3345], ["H", 0.6667, 0.1667, 0.3345], ["H", 0.8333, 0.5, 0.3345], ["H", 0.0, 0.8333, 0.3345], ["H", 1.0, 0.3333, 0.3345], ["Ga", 0.9918, 0.5021, 0.9981], ["Ga", 0.1552, 0.8303, 0.0002], ["Ga", 0.9957, 0.0043, 0.9981], ["Ga", 0.1613, 0.3376, 0.0006], ["Ga", 0.3342, 0.6712, 0.0033], ["Ga", 0.327, 0.1624, 0.9999], ["Ga", 0.4936, 0.4984, 0.9967], ["Ga", 0.6682, 0.837, 0.001], ["Ga", 0.4965, 0.003, 0.001], ["Ga", 0.6604, 0.336, 0.001], ["Ga", 0.8296, 0.6671, 0.0006], ["Ga", 0.8254, 0.1692, 0.9981], ["N", 0.1614, 0.6649, 0.0127], ["N", 0.3255, 0.9949, 0.0137], ["N", 0.1623, 0.1705, 0.0126], ["N", 0.3309, 0.5004, 0.0132], ["N", 0.5009, 0.8382, 0.0146], ["N", 0.4922, 0.3341, 0.0131], ["N", 0.6592, 0.6641, 0.013], ["N", 0.8323, 0.0072, 0.0132], ["N", 0.6632, 0.1698, 0.0138], ["N", 0.8305, 0.5013, 0.0142], ["N", 0.9936, 0.8376, 0.0137], ["N", 0.9931, 0.3356, 0.0123], ["Ga", 0.1649, 0.6661, 0.0541], ["Ga", 0.3323, 0.9992, 0.0543], ["Ga", 0.1658, 0.1667, 0.0538], ["Ga", 0.334, 0.4993, 0.0542], ["Ga", 0.5011, 0.8348, 0.0549], ["Ga", 0.4989, 0.334, 0.0539], ["Ga", 0.6651, 0.6655, 0.0539], ["Ga", 0.834, 0.0016, 0.0539], ["Ga", 0.667, 0.1672, 0.0543], ["Ga", 0.8334, 0.5002, 0.0545], ["Ga", 0.9989, 0.8343, 0.0542], ["Ga", 0.9983, 0.3335, 0.0537], ["N", 0.0, 0.5, 0.0676], ["N", 0.1667, 0.8333, 0.0676], ["N", 0.0, 0.0, 0.0676], ["N", 0.1667, 0.3333, 0.0676], ["N", 0.3333, 0.6667, 0.0676], ["N", 0.3333, 0.1667, 0.0676], ["N", 0.5, 0.5, 0.0676], ["N", 0.6667, 0.8333, 0.0676], ["N", 0.5, 0.0, 0.0676], ["N", 0.6667, 0.3333, 0.0676], ["N", 0.8333, 0.6667, 0.0676], ["N", 0.8333, 0.1667, 0.0676], ["Ga", 0.0, 0.5, 0.1085], ["Ga", 0.1667, 0.8333, 0.1085], ["Ga", 0.0, 0.0, 0.1085], ["Ga", 0.1667, 0.3333, 0.1085], ["Ga", 0.3333, 0.6667, 0.1085], ["Ga", 0.3333, 0.1667, 0.1085], ["Ga", 0.5, 0.5, 0.1085], ["Ga", 0.6667, 0.8333, 0.1085], ["Ga", 0.5, 0.0, 0.1085], ["Ga", 0.6667, 0.3333, 0.1085], ["Ga", 0.8333, 0.6667, 0.1085], ["Ga", 0.8333, 0.1667, 0.1085], ["N", 0.1667, 0.6667, 0.1219], ["N", 0.3333, 1.0, 0.1219], ["N", 0.1667, 0.1667, 0.1219], ["N", 0.3333, 0.5, 0.1219], ["N", 0.5, 0.8333, 0.1219], ["N", 0.5, 0.3333, 0.1219], ["N", 0.6667, 0.6667, 0.1219], ["N", 0.8333, 1.0, 0.1219], ["N", 0.6667, 0.1667, 0.1219], ["N", 0.8333, 0.5, 0.1219], ["N", 0.0, 0.8333, 0.1219], ["N", 1.0, 0.3333, 0.1219], ["Ga", 0.1667, 0.6667, 0.1628], ["Ga", 0.3333, 1.0, 0.1628], ["Ga", 0.1667, 0.1667, 0.1628], ["Ga", 0.3333, 0.5, 0.1628], ["Ga", 0.5, 0.8333, 0.1628], ["Ga", 0.5, 0.3333, 0.1628], ["Ga", 0.6667, 0.6667, 0.1628], ["Ga", 0.8333, 1.0, 0.1628], ["Ga", 0.6667, 0.1667, 0.1628], ["Ga", 0.8333, 0.5, 0.1628], ["Ga", 0.0, 0.8333, 0.1628], ["Ga", 1.0, 0.3333, 0.1628], ["N", 0.0, 0.5, 0.1762], ["N", 0.1667, 0.8333, 0.1762], ["N", 0.0, 0.0, 0.1762], ["N", 0.1667, 0.3333, 0.1762], ["N", 0.3333, 0.6667, 0.1762], ["N", 0.3333, 0.1667, 0.1762], ["N", 0.5, 0.5, 0.1762], ["N", 0.6667, 0.8333, 0.1762], ["N", 0.5, 0.0, 0.1762], ["N", 0.6667, 0.3333, 0.1762], ["N", 0.8333, 0.6667, 0.1762], ["N", 0.8333, 0.1667, 0.1762], ["Ga", 0.0, 0.5, 0.2171], ["Ga", 0.1667, 0.8333, 0.2171], ["Ga", 0.0, 0.0, 0.2171], ["Ga", 0.1667, 0.3333, 0.2171], ["Ga", 0.3333, 0.6667, 0.2171], ["Ga", 0.3333, 0.1667, 0.2171], ["Ga", 0.5, 0.5, 0.2171], ["Ga", 0.6667, 0.8333, 0.2171], ["Ga", 0.5, 0.0, 0.2171], ["Ga", 0.6667, 0.3333, 0.2171], ["Ga", 0.8333, 0.6667, 0.2171], ["Ga", 0.8333, 0.1667, 0.2171], ["N", 0.1667, 0.6667, 0.2305], ["N", 0.3333, 1.0, 0.2305], ["N", 0.1667, 0.1667, 0.2305], ["N", 0.3333, 0.5, 0.2305], ["N", 0.5, 0.8333, 0.2305], ["N", 0.5, 0.3333, 0.2305], ["N", 0.6667, 0.6667, 0.2305], ["N", 0.8333, 1.0, 0.2305], ["N", 0.6667, 0.1667, 0.2305], ["N", 0.8333, 0.5, 0.2305], ["N", 0.0, 0.8333, 0.2305], ["N", 1.0, 0.3333, 0.2305], ["H", 0.3333, 1.0, 0.2518], ["H", 0.1667, 0.1667, 0.2518], ["H", 0.3333, 0.5, 0.2518], ["H", 0.5, 0.8333, 0.2518], ["H", 0.6667, 0.6667, 0.2518], ["H", 0.6667, 0.1667, 0.2518], ["H", 0.8333, 0.5, 0.2518], ["H", 0.0, 0.8333, 0.2518], ["H", 1.0, 0.3333, 0.2518], ["Al", 0.0139, 0.6031, 0.7883], ["O", 0.0233, 0.316, 0.9082], ["Al", 0.9726, 0.8275, 0.94], ["Al", 0.6438, 0.1786, 0.9454], ["N", 0.591, 0.7609, 0.8645], ["N", 0.2666, 0.7907, 0.8713], ["N", 0.5303, 0.5507, 0.8324], ["O", 0.0195, 0.8301, 0.6687], ["Al", 0.1779, 0.1651, 0.6423], ["O", 0.6455, 0.5709, 0.777], ["N", 0.417, 0.211, 0.7208], ["N", 0.7043, 0.2694, 0.7364], ["N", 0.5831, 0.1901, 0.6718], ["Al", 0.1759, 0.539, 0.7432], ["Al", 0.3438, 0.7636, 0.9023], ["N", 0.8411, 0.6527, 0.6261], ["Al", 0.9315, 0.1637, 0.8847], ["Al", 0.2815, 0.2948, 0.8821], ["N", 0.1271, 0.9986, 0.8145], ["Al", 0.6759, 0.8375, 0.897], ["N", 0.0535, 0.69, 0.8238], ["O", 0.2822, 0.8565, 0.9234], ["Al", 0.5038, 0.8226, 0.6374], ["Al", 0.3649, 0.2091, 0.7553], ["Al", 0.0699, 0.9355, 0.7535], ["Si", 0.4582, 0.1597, 0.882], ["Al", 0.0077, 0.4933, 0.6898], ["N", 0.1756, 0.6581, 0.6761], ["Al", 0.1699, 0.3328, 0.6976], ["O", 0.8919, 0.879, 0.766], ["N", 0.1715, 0.3287, 0.6291], ["Al", 0.4174, 0.5992, 0.8536], ["N", 0.1785, 0.8299, 0.6251], ["N", 0.4813, 0.4994, 0.9535], ["Al", 0.9313, 0.9493, 0.8007], ["Al", 0.924, 0.7301, 0.8402], ["Si", 0.8008, 0.492, 0.9484], ["Al", 0.8417, 0.9933, 0.6405], ["N", 0.999, 0.3186, 0.6812], ["N", 0.4825, 0.8053, 0.6758], ["Al", 0.9889, 0.3426, 0.9452], ["N", 0.8578, 0.9828, 0.6795], ["Al", 0.3429, 0.0001, 0.6402], ["O", 0.1085, 0.7969, 0.9625], ["O", 0.5153, 0.8185, 0.9149], ["O", 0.1667, 0.5897, 0.7797], ["O", 0.0632, 0.4957, 0.8691], ["N", 0.0031, 0.4961, 0.6258], ["N", 0.3758, 0.3253, 0.7937], ["Al", 0.3393, 0.4957, 0.6409], ["O", 0.8743, 0.5034, 0.6712], ["Al", 0.3685, 0.0212, 0.9414], ["O", 0.6887, 0.7034, 0.6748], ["N", 0.8269, 0.8178, 0.826], ["N", 0.6962, 0.3531, 0.6266], ["Al", 0.7438, 0.7043, 0.7539], ["O", 0.0261, 0.8504, 0.8673], ["N", 0.1586, 0.3665, 0.735], ["N", 0.7601, 0.6071, 0.8607], ["N", 0.5071, 0.4946, 0.6309], ["Al", 0.3165, 0.524, 0.9458], ["Al", 0.0472, 0.2076, 0.7546], ["Si", 0.8515, 0.502, 0.6379], ["N", 0.8562, 0.4522, 0.7793], ["Al", 0.5152, 0.8453, 0.9517], ["Al", 0.4965, 0.7513, 0.7467], ["Al", 0.1726, 0.8607, 0.8026], ["N", 0.0963, 0.9005, 0.7163], ["N", 0.2166, 0.5869, 0.9198], ["Al", 0.9854, 0.1982, 0.8323], ["Al", 0.6694, 0.1743, 0.6403], ["N", 0.0206, 0.5494, 0.7264], ["O", 0.1192, 0.964, 0.9186], ["N", 0.0836, 0.1685, 0.8631], ["Al", 0.8358, 0.4579, 0.7416], ["O", 0.3693, 0.686, 0.9647], ["Al", 0.1106, 0.6711, 0.9375], ["Al", 0.2782, 0.0891, 0.7001], ["N", 0.616, 0.3219, 0.8269], ["N", 0.6888, 0.1311, 0.8013], ["N", 0.3333, 0.6798, 0.7253], ["Al", 0.1677, 0.1098, 0.9397], ["Al", 0.6811, 0.185, 0.8366], ["Al", 0.3785, 0.946, 0.849], ["N", 0.8127, 0.6155, 0.7293], ["Al", 0.0093, 0.8286, 0.6329], ["Si", 0.4904, 0.2719, 0.8034], ["N", 0.323, 0.1432, 0.961], ["O", 0.2786, 0.2599, 0.9186], ["N", 0.1685, 0.1227, 0.7584], ["Al", 0.825, 0.6412, 0.897], ["Al", 0.7122, 0.2791, 0.7793], ["Al", 0.0023, 0.3231, 0.6416], ["O", 0.5545, 0.9455, 0.7561], ["Al", 0.5075, 0.9983, 0.6844], ["N", 0.2964, 0.4661, 0.8797], ["N", 0.8162, 0.6491, 0.9611], ["Al", 0.5983, 0.4438, 0.8496], ["Al", 0.1253, 0.0238, 0.8533], ["Al", 0.0081, 0.7089, 0.7333], ["Al", 0.6759, 0.5994, 0.7036], ["Al", 0.4948, 0.5397, 0.7934], ["Al", 0.1764, 0.6628, 0.6368], ["Al", 0.3264, 0.6946, 0.7989], ["N", 0.0138, 0.1612, 0.7973], ["Si", 0.332, 0.6689, 0.6906], ["O", 0.8821, 0.131, 0.7361], ["N", 0.5078, 0.0046, 0.9609], ["N", 0.6756, 0.8305, 0.6264], ["Al", 0.6671, 0.8483, 0.694], ["Al", 0.1565, 0.8153, 0.6856], ["Al", 0.5126, 0.0106, 0.7874], ["N", 0.0093, 0.9993, 0.6264], ["Al", 0.156, 0.6439, 0.848], ["O", 0.5972, 0.4287, 0.6861], ["Al", 0.1902, 0.1703, 0.796], ["O", 0.4628, 0.3184, 0.8743], ["Al", 0.8635, 0.1381, 0.6971], ["N", 0.508, 0.9956, 0.6274], ["N", 0.4553, 0.6722, 0.7815], ["N", 0.9899, 0.007, 0.9577], ["Al", 0.5379, 0.3312, 0.6507], ["N", 0.3379, 0.6571, 0.6255], ["N", 0.3546, 0.8848, 0.8097], ["N", 0.1657, 0.1549, 0.6823], ["N", 0.5437, 0.0942, 0.8628], ["N", 0.4977, 0.1737, 0.9179], ["N", 0.6755, 0.8429, 0.9609], ["O", 0.1563, 0.3797, 0.9612], ["N", 0.7714, 0.7569, 0.9147], ["N", 0.4749, 0.1596, 0.7786], ["O", 0.2905, 0.6167, 0.8327], ["Al", 0.009, 0.9642, 0.688], ["N", 0.2873, 0.0472, 0.8709], ["Al", 0.8299, 0.0092, 0.9452], ["N", 0.0804, 0.7845, 0.7688], ["N", 0.8341, 0.161, 0.6294], ["O", 0.8122, 0.0223, 0.9064], ["Al", 0.5893, 0.2767, 0.706], ["Si", 0.1535, 0.469, 0.8921], ["N", 0.3232, 0.9701, 0.679], ["Al", 0.6957, 0.0916, 0.7375], ["N", 0.6569, 0.341, 0.9612], ["O", 0.8536, 0.1955, 0.8538], ["Al", 0.6691, 0.6736, 0.9467], ["Si", 0.6812, 0.7061, 0.8441], ["N", 0.3471, 0.1695, 0.6305], ["O", 0.0082, 0.7092, 0.9124], ["Al", 0.4576, 0.3062, 0.9404], ["Al", 0.6743, 0.6639, 0.6395], ["O", 0.7642, 0.4822, 0.9153], ["N", 0.9644, 0.4961, 0.9558], ["O", 0.306, 0.5041, 0.6785], ["N", 0.6688, 0.0282, 0.7018], ["N", 0.8229, 0.1762, 0.9556], ["Al", 0.1637, 0.8725, 0.8919], ["N", 0.6378, 0.7352, 0.7266]]}, "definitions": "The barrier for holes is the channel's valence edge less the insulator's, and that for electrons is the insulator's conduction edge less the channel's. By our own rule, the glass's valence edge passes over one filled level for every 20 anions, which in oxides usually puts it 0.2 to 0.7 eV under the highest, and with nitrogen can put it further. Its conduction edge passes over up to as many empty levels that are spread over fewer than ten atoms.", "run_times": ["r²SCAN and HSE06 on the channel's crystal (4 atoms): 11 s on 16 vCPUs (Intel Xeon).", "melt, quench and vibrations of the glass with PET-MAD, 6 runs (131 atoms): 1,209 to 3,843 s each on 4 vCPUs (AMD EPYC, Intel Xeon).", "r²SCAN relaxation of the glass in the DFT code, 6 runs (131 atoms): 107 to 351 s each on 16 vCPUs (AMD EPYC, Intel Xeon).", "levels of the glass in the DFT code, once with HSE06 and twice with dielectric-dependent PBE0, 6 runs (131 atoms): 126 to 212 s each on 16 vCPUs (AMD EPYC, Intel Xeon).", "melt and quench of the insulator on the channel with PET-MAD, 10 runs (325 atoms): 1,555 to 1,961 s each on 16 vCPUs (AMD EPYC).", "r²SCAN relaxation of the stack in the DFT code, 10 runs (415 atoms): 449 to 1,311 s each on 16 vCPUs (Intel Xeon)."]}